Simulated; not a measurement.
{"formula": "Hf2ON2", "space_group": "P1", "property": "orbital make-up of the electronic states", "method": {"name": "r²SCAN, with Löwdin's projections of the states", "program": "our DFT code", "known_error": "In our tests on 61 crystals, our DFT code and VASP agreed within 0.05 eV on a centre and 1 point on a share nine times in ten, but another choice of orbitals often changes a share by 10 to 60% of itself, and typically moves a centre by 0.1 eV, or by 0.3 for an early metal's d and 0.7 for a metal's p."}, "notes": ["Our DFT code projects the states on free atoms' orbitals, made orthogonal by Löwdin's method, and our own script averages over energy, so counts and shares are approximate.", "A shell's centre is the mean energy of the middle 80% of its filled states, over all its element's atoms, and its marks are the means around their 10% and 90% points. Its count includes its share of the bonds, so a formally empty shell has one too.", "What a shell has below the lowest energy that is counted, as in the 2s bands of N, O and F, is left out, so its count can be short.", "Energies are from the valence-band top, and states are counted down to −12 eV. A shell may have gaps between its marks, so its centre is a mean and needn't be a level. Weight in a distant band can pull a mark far out, and the centre too.", "The shares of the highest filled and the lowest empty state are means over any states that are degenerate with them. Those within 0.3 eV can differ, since a flatter band nearby can outweigh that state.", "The rest of the states lies in shells that aren't named, such as most elements' outer s, or in no orbital, as between the atoms. Most metals' empty p shells aren't projected on, so their neighbours' counts and shares take in part of that weight.", "These states are calculated without spin–orbit coupling, which would split Hf 5d.", "The remaining notes are on the crystal's structure and ground state.", "The gap in r²SCAN is typically 20 to 30% too narrow, by our tests."], "caution": "The crystal's structure or ground state is in some doubt; see the notes after the results.", "values": {"filled_shells": {"Hf 5d": {"electrons_per_atom": 1.9, "centre_eV": -3.42, "lower_mark_eV": -5.4, "upper_mark_eV": -1.3}, "O 2p": {"electrons_per_atom": 5.0, "centre_eV": -4.22, "lower_mark_eV": -5.5, "upper_mark_eV": -1.8}, "N 2p": {"electrons_per_atom": 4.2, "centre_eV": -2.27, "lower_mark_eV": -4.3, "upper_mark_eV": -0.6}}, "shares_within_0.3_eV_of_the_valence_band_top_percent": {"N 2p": 81, "Hf 5d": 10, "O 2p": 4, "the rest": 5}, "shares_within_0.3_eV_of_the_conduction_band_bottom_percent": {"Hf 5d": 89, "N 2p": 7, "O 2p": 2, "the rest": 3}, "shares_of_the_highest_filled_state_percent": {"N 2p": 83, "Hf 5d": 8, "O 2p": 5, "the rest": 4}, "shares_of_the_lowest_empty_state_percent": {"Hf 5d": 91, "N 2p": 6, "O 2p": 1, "the rest": 2}}, "structure": {"cell": {"a": 8.679, "b": 8.693, "c": 8.723, "alpha": 109.59, "beta": 109.35, "gamma": 109.24}, "sites": [["Hf", "1a", 0, 0, 0], ["Hf", "1a", 0.0007, 0.4929, 0.5007], ["Hf", "1a", 0.0422, 0.7171, 0.2503], ["Hf", "1a", 0.2204, 0.188, 0.4653], ["Hf", "1a", 0.2504, 0.4767, 0.228], ["Hf", "1a", 0.2499, 0.9562, 0.7151], ["Hf", "1a", 0.2829, 0.7525, 0.9648], ["Hf", "1a", 0.4569, 0.2111, 0.1821], ["Hf", "1a", 0.4928, 0.9332, 0.4318], ["Hf", "1a", 0.4974, 0.4402, 0.9232], ["Hf", "1a", 0.5357, 0.7182, 0.7518], ["Hf", "1a", 0.7124, 0.6801, 0.4741], ["Hf", "1a", 0.7393, 0.9707, 0.2098], ["Hf", "1a", 0.7482, 0.4631, 0.7028], ["Hf", "1a", 0.784, 0.2472, 0.9653], ["Hf", "1a", 0.9621, 0.2234, 0.6799], ["O", "1a", 0.0249, 0.227, 0.942], ["O", "1a", 0.2169, 0.2108, 0.7414], ["O", "1a", 0.4831, 0.4719, 0.176], ["O", "1a", 0.5214, 0.1984, 0.9506], ["O", "1a", 0.7646, 0.9284, 0.452], ["O", "1a", 0.7784, 0.5162, 0.9937], ["O", "1a", 0.9698, 0.9106, 0.193], ["O", "1a", 0.9775, 0.7495, 0.483], ["N", "1a", 0.007, 0.4568, 0.247], ["N", "1a", 0.0215, 0.4979, 0.7625], ["N", "1a", 0.2052, 0.9592, 0.9395], ["N", "1a", 0.2321, 0.6912, 0.1672], ["N", "1a", 0.2574, 0.2376, 0.2597], ["N", "1a", 0.2822, 0.7285, 0.6997], ["N", "1a", 0.2874, 0.9777, 0.4871], ["N", "1a", 0.4754, 0.4303, 0.6729], ["N", "1a", 0.4776, 0.7033, 0.4839], ["N", "1a", 0.5142, 0.6952, 0.9944], ["N", "1a", 0.5246, 0.0161, 0.2318], ["N", "1a", 0.707, 0.1922, 0.6863], ["N", "1a", 0.7158, 0.4254, 0.4412], ["N", "1a", 0.7399, 0.0072, 0.9816], ["N", "1a", 0.7973, 0.7402, 0.7496], ["N", "1a", 0.9897, 0.2338, 0.4456]], "relaxed_in": "r²SCAN", "starting_structure": "a calculated one from the Materials Project"}, "ground_state": {"method": "r²SCAN", "program": "our DFT code", "energy_above_hull_meV_per_atom": 6, "magnetic_order": "none"}, "notes_on_the_results": {"notes": ["The remaining notes are on the crystal's structure and ground state.", "The crystal lies 6 meV per atom above another structure of this formula, one from the Materials Project in space group P1 too but with its atoms arranged differently."]}, "run_times": {"this_property": ["Our DFT code, r²SCAN single point with density of states (40 atoms, 4×4×4 k-mesh, 8×8×8 k-mesh for the density of states): 13 min on 16 vCPUs (AMD EPYC)."]}}